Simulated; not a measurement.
{"formula": "CrAsO4", "space_group": "Imma", "property": "magnetic ground state among collinear orders", "method": {"name": "r²SCAN+U (U = 1 eV on Cr)", "program": "dft", "known_error": "On oxides and halides with a U in our tests, it told rightly whether a magnet has a net moment or is an antiferromagnet in 158 of 184, missed measured ordered moments by 0.3 μB on average, and gave an order to 10 of 11 that really have none. Its competing phases and elements may have used one too. Put on one zero, their energies agreed within 0.13 meV per atom in nine of ten, but about one magnetic run in fifty ended in another state."}, "notes": ["The moments are spins alone, and a site's is that within a sphere whose radius is about 0.4 of its atom's shortest bond.", "A label such as Cr1 counts that element's sites, in the structure's order.", "A real form can lie above another if it is made at high pressure or temperature. DFT can also misrank two forms, as r²SCAN puts rutile above anatase, and hcp Co above bcc.", "In our tests on oxides, the gap in r²SCAN with a U missed measured ones by 0.5 eV on average, and was about as often too wide as too narrow."], "caution": "Some of these results are doubtful; see the notes after them.", "values": {"magnetic_order": "ferrimagnetic", "kind_of_order_is_decided_in_this_method": false, "net_moment_μB_per_formula_unit": 1.0, "magnetisation_T": 0.15, "site_moments_μB": {"Cr1": 2.44, "Cr2": [2.42, -2.42]}, "list_of_orders": [{"order": "spins opposed in all of the Cr2–Cr2 pairs at 3.07 Å, none of the Cr1–Cr2 pairs at 3.60 Å, none of the Cr2–Cr2 pairs at 5.30 Å and none of the Cr1–Cr1 pairs at 6.22 Å", "energy_meV_per_magnetic_atom": -1.5}, {"order": "the ground state's order (spins opposed in all of the Cr2–Cr2 pairs at 3.07 Å, half of the Cr1–Cr2 pairs at 3.60 Å, none of the Cr2–Cr2 pairs at 5.30 Å and none of the Cr1–Cr1 pairs at 6.22 Å)", "energy_meV_per_magnetic_atom": -1.4}, {"order": "spins opposed in all of the Cr2–Cr2 pairs at 3.07 Å, half of the Cr1–Cr2 pairs at 3.60 Å, all of the Cr2–Cr2 pairs at 5.30 Å and all of the Cr1–Cr1 pairs at 6.22 Å", "energy_meV_per_magnetic_atom": -1.3}, {"order": "parallel spins", "energy_meV_per_magnetic_atom": 0}]}, "structure": {"cell": {"a": 10.622, "b": 13.338, "c": 6.499}, "sites": [["Cr", "4a", 0, 0, 0], ["Cr", "8g", 0.25, 0.1357, 0.25], ["As", "4e", 0, 0.25, 0.061], ["As", "8g", 0.25, 0.5742, 0.25], ["O", "8h", 0, 0.144, 0.9248], ["O", "8i", 0.1287, 0.25, 0.2199], ["O", "16j", 0.1357, 0.0184, 0.2078], ["O", "16j", 0.2146, 0.1414, 0.5452]], "relaxed_in": "r²SCAN+U (U = 1 eV on Cr)", "starting_structure": "a calculated one from the Materials Project"}, "ground_state": {"method": "r²SCAN+U", "program": "dft", "energy_above_hull_meV_per_atom": 17}, "notes_on_the_results": {"notes": ["By their coarse meshes of k-points, the list's energies can be several meV off.", "The crystal lies 17 meV per atom above another structure of this formula, one from our own calculations in space group Pbcn.", "The magnetic order is undecided, since the lowest states are too close to rank with confidence. One of them has opposed spins and no net moment, and the values are for another. Spins are opposed in all of the Cr2–Cr2 pairs at 3.05 Å and in half of the Cr1–Cr2 pairs at 3.60 Å.", "This is the lowest state found from 20 collinear starts. The list's distances and energies, per Cr, are from rougher runs with fewer k-points, on the structure relaxed from parallel spins. With the two compared states relaxed and with the full k-points, this state lies 2.1 meV per Cr below parallel spins. The order that is lowest in the list ends 0.1 meV per Cr above this one. The gap depends on the order: in r²SCAN+U and on the same k-points, another state, with opposed spins and no net moment, has a gap that is 0.16 eV narrower. In the rougher runs, an opposed order at −1.3 meV per Cr has a gap in r²SCAN+U that is 0.37 eV wider than parallel spins'. The list leaves out further states, from −1.3 up."]}}